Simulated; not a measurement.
{"formula": "NpTi2O6", "space_group": "C2/m", "property": "relaxed structure and formation energy", "method": {"name": "r²SCAN", "program": "dft", "known_error": "On compounds of Pa to Cm in our tests, with or without rVV10, it missed over 50 measured formation enthalpies by 0.07 to 0.08 eV per atom and 147 volumes by 2.2% on average."}, "notes": ["A learned potential took the relaxation's first steps, and DFT finished it. No distortion of lower symmetry was looked for, except any that an order of spins or orbitals brings, so the crystal may be unstable against one.", "The values with spin–orbit coupling rest on a further run, with no atom moved and the spins started along c. All the others leave it out. With Pa to Cm we haven't tested the coupling's effect on the formation energy against measurement, and it can differ much between functionals and between programs.", "The hull is built from a list of measured and predicted phases of these elements, in the same method. Most of those were relaxed by a learned potential and then loosely by DFT, which in a few left the potential's cell as it was.", "In our tests the cohesive energies of 22 transition metals missed by 0.4 eV per atom on average, and a compound carries its elements' errors in proportion.", "In our tests the cohesive energies of Th to Cm missed by up to 1 eV per atom.", "A label such as O1 counts that element's sites, in the structure's order.", "The formation energy is relative to α-Np, ω-Ti (lower in r²SCAN than its usual form) and O₂ molecules.", "A partly filled 5f shell has several states in r²SCAN, and a calculation can end in one that is up to 0.1 eV per atom above the lowest, with another gap and another ranking of the magnetic orders.", "The moments on neptunium are the spins alone, without the orbital moment, which opposes the spin and is usually as large or larger. The real moments on neptunium, and their order, may be quite different, or they may vanish.", "Neptunium has no stable isotope, so this crystal is radioactive.", "r²SCAN can choose the wrong magnetic order, or give one to a crystal that really has none."], "caution": "Some of these results are doubtful; see the notes after them.", "structure": {"cell": {"a": 9.836, "b": 3.754, "c": 6.896, "beta": 118.96}, "sites": [["Np", "2a", 0, 0, 0], ["Ti", "4i", 0.1774, 0, 0.6118], ["O", "4i", 0.0227, 0, 0.6925], ["O", "4i", 0.2783, 0, 0.4024], ["O", "4i", 0.3485, 0, 0.8978]], "relaxed_in": "r²SCAN", "before_relaxation": {"source": "a calculated one, made by putting other elements into a structure from the Materials Project or the Crystallography Open Database and relaxing it with the learned potential PET-OMat", "space_group": "C2/m", "cell": {"a": 9.933, "b": 3.77, "c": 6.956, "beta": 118.9}, "sites": [["Np", "2a", 0, 0, 0], ["Ti", "4i", 0.177, 0, 0.6121], ["O", "4i", 0.0238, 0, 0.6948], ["O", "4i", 0.2791, 0, 0.4033], ["O", "4i", 0.3506, 0, 0.8978]]}}, "values": {"formation_energy_eV_per_atom": -3.461, "energy_above_hull_meV_per_atom": 0, "cohesive_energy_eV_per_atom": 6.88, "band_gap_eV": 1.37, "gap_is_direct": false, "least_direct_gap_eV": 1.41, "density_g_per_cm3": 6.39, "volume_Å3_per_atom": 12.38, "magnetic_order": "antiferromagnetic", "kind_of_order_is_decided_in_this_method": true, "net_moment_μB_per_formula_unit": 0.0, "formation_energy_with_spin_orbit_eV_per_atom": -3.46, "band_gap_with_spin_orbit_eV": 1.3, "dimensions_of_bonding": 3, "is_polar": false, "nearest_neighbours_Å": {"Ti–O": 1.86, "Np–O": 2.24}, "neighbours": {"Np": "8 O (2 at 2.24, 4 at 2.29 and 2 at 2.80 Å)", "Ti": "6 O at 1.86 to 2.11 Å [TiO₆ octahedron, uneven bonds, angles 77 to 105°]", "O1": "2 Ti at 1.86 and 2.07 Å and 1 Np at 2.24 Å", "O2": "3 Ti (2 at 1.94 and 1 at 2.11 Å) and 1 Np at 2.80 Å", "O3": "1 Ti at 1.87 Å and 2 Np at 2.29 Å"}, "shortest_distances_of_other_pairs_Å": {"Ti–Ti": 3.06, "Np–Ti": 3.54, "Np–Np": 3.75}, "lowest_mixture_of_other_formulas": [{"formula": "TiO2", "space_group": "I4_1/amd", "share_of_atoms": 0.667, "formation_energy_eV_per_atom": -3.326, "structure_is_from": "the Materials Project"}, {"formula": "NpO2", "space_group": "Fm-3m", "share_of_atoms": 0.333, "formation_energy_eV_per_atom": -3.689, "structure_is_from": "the Materials Project"}], "energy_above_that_mixture_meV_per_atom": -14}, "notes_on_the_results": {"notes": ["Through its 8 O, Np shares edges with 2 Np and 6 Ti, and corners with 2 Ti. Through its 6 O, Ti shares edges with 3 Np and 3 Ti, and corners with 1 Np and 2 Ti (Ti–O–Ti 151°).", "The TiO₂ in the mixture lies 14 meV per atom below its usual form, which is in space group P4_2/mnm (COD 9001681).", "Learned potentials relaxed some other structures of this formula and put them higher, and DFT didn't calculate them, so one may still be lower. The nearest is in space group P-31m, and is estimated to lie about 35 meV per atom higher.", "The relaxed crystal is itself among the listed phases, one built by analogy with a form of UTi₂O₆.", "Its gap is called direct or indirect in the zone of the magnetic cell, which is 4 times as large as the crystal's primitive cell and folds its bands. r²SCAN puts the filled 5f levels of neptunium too high and the empty ones too low, so the real gap may be much wider than r²SCAN's, as it was by 1.5 to 2 eV in our tests of three dioxides."]}, "run_times": {"relaxation_and_ground_state": ["r²SCAN single point, 15 runs: from 7 s (9 atoms, 60 k-points, light settings) to 5.1 min (18 atoms, 168 k-points, spin-polarised) on 4 vCPUs, summing to 15 min.", "r²SCAN single point (36 atoms, 32 k-points, spin-polarised, light settings): 2.3 min on 16 vCPUs (AMD EPYC).", "r²SCAN single point (36 atoms, 112 k-points, spin-polarised): 1.9 min on one H100 GPU.", "r²SCAN relaxation (9 atoms, 100 k-points, spin-polarised, 7 steps): 4.0 min on 4 vCPUs (Intel Xeon Platinum 8259CL).", "r²SCAN relaxation (36 atoms, 24 k-points, spin-polarised, 7 steps): 5.8 min on 16 vCPUs (Intel Xeon 6975P-C).", "r²SCAN single point with band energies, 2 runs (36 atoms, 112 k-points, spin-polarised): 9.1 min (bands at 109 k-points) and 13 min (bands at 60 k-points) on 32 vCPUs.", "r²SCAN single point with band energies (36 atoms, 18 k-points, bands at 14 k-points, spin-polarised): 4.6 min on 16 vCPUs (AMD EPYC).", "r²SCAN+SOC single point with band energies (36 atoms, 18 k-points, bands at 14 k-points): 6.9 min on 16 vCPUs (AMD EPYC).", "Together these used 18 vCPU-hours and 1.9 min of an H100."]}}